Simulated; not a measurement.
{"formula": "BaCu2O2", "space_group": "I4_1/amd", "property": "Raman spectrum", "method": {"name": "harmonic modes at Γ, from force constants, Born charges and Raman tensors by perturbation theory in r²SCAN, with Placzek's formula for a powder's areas at 532 nm and 300 K, off resonance", "program": "The DFT code, with our own scripts for the modes, their symmetries and their areas", "known_error": "In our tests on 40 insulators, half of 110 measured Raman lines were met within 1.4%, and nine in ten within 7%; the line of largest area was the one that is measured strongest in 8 of 10 crystals (whose spectra we took from memory), and no efficiency was set against a measured one."}, "notes": ["Strongest means of largest area. Widths aren't calculated, and a narrow line may stand taller.", "The remaining notes are on the crystal's structure and ground state.", "r²SCAN puts Cu's and Ag's filled d levels too high, so such a compound's gap is typically 0.8 to 1.5 eV too narrow, and can close."], "caution": "Some of these results are doubtful; see the notes after them.", "structure": {"origin_choice": 2, "cell": {"a": 5.729, "c": 10.034}, "sites": [["Ba", "4a", 0, 0.75, 0.125], ["Cu", "8d", 0, 0, 0.5], ["O", "8e", 0, 0.25, 0.1372]], "relaxed_in": "r²SCAN", "starting_structure": "a measured one from the Crystallography Open Database"}, "values": {"lines_allowed_by_symmetry": 6, "strongest_line_cm-1": 548, "strongest_line_percent_of_area": 46, "strongest_line_efficiency_1e-9_per_cm_per_sr": 68, "total_efficiency_1e-9_per_cm_per_sr": 150, "lines": [{"frequency_cm-1": 90, "symmetry": "Eg", "area_percent_of_strongest": 13, "kinetic_energy_and_motion": "Ba 87%"}, {"frequency_cm-1": 126, "symmetry": "B1g", "area_percent_of_strongest": 21, "kinetic_energy_and_motion": "Ba 100%"}, {"frequency_cm-1": 132, "symmetry": "Eg", "area_percent_of_strongest": 6, "kinetic_energy_and_motion": "O 87%"}, {"frequency_cm-1": 496, "symmetry": "A1g", "area_percent_of_strongest": 76, "kinetic_energy_and_motion": "O 100%; stretches Cu–O"}, {"frequency_cm-1": 548, "symmetry": "Eg", "area_percent_of_strongest": 100, "kinetic_energy_and_motion": "O 100%; stretches Cu–O"}], "other_lines_cm-1": [483], "optical_modes_by_where_symmetry_allows_them": {"Raman": "A1g + 2B1g + 3Eg", "infrared": "3A2u + 5Eu", "neither Raman nor infrared": "A1u + B1u + 3B2u"}, "mean_electronic_permittivity": 5.54}, "ground_state": {"method": "r²SCAN", "program": "dft", "energy_above_hull_meV_per_atom": 0, "magnetic_order": "none"}, "notes_on_the_results": {"notes": ["Of the 6 lines, 5 are described in full. What is described has about 99% of the area, and takes in every line that has 3% of the strongest one's area or more.", "With a least direct gap of only 1.58 eV in r²SCAN, the Raman strengths are rough, and in our test a gap of 1.2 eV gave ZnO the wrong strongest line. They grow fast as a gap narrows, so any error in the gap shows in them, and a laser of 2.33 eV that is near the real gap, or above it, gives other strengths, by resonance.", "A separate calculation of its harmonic spectrum, by frozen waves, found no imaginary mode at its own wavevectors."]}, "run_times": {"this_property": ["r²SCAN DFPT Γ-point phonons, permittivity and Born charges with their ground state (10 atoms, 5×5×5 k-mesh, 6×6×6 k-mesh for the field's response in a reduced basis): 4.8 min on 16 vCPUs (AMD EPYC).", "r²SCAN DFPT Raman tensors and χ⁽²⁾ with their ground state (10 atoms, 4×4×4 k-mesh, 6×6×6 k-mesh for the field's response in a reduced basis): 5.9 min on 16 vCPUs (AMD EPYC).", "Together these used 2.9 vCPU-hours."]}}